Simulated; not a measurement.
{"formula": "La3Ru", "space_group": "Cmcm", "property": "orbital make-up of the electronic states", "method": {"name": "r²SCAN, with Löwdin's projections of the states", "program": "our DFT code", "known_error": "In our tests on 61 crystals, our DFT code and VASP agreed within 0.05 eV on a centre and 1 point on a share nine times in ten, but another choice of orbitals often changes a share by 10 to 60% of itself, and typically moves a centre by 0.1 eV, or by 0.3 for an early metal's d and 0.7 for a metal's p."}, "notes": ["Our DFT code projects the states on free atoms' orbitals, made orthogonal by Löwdin's method, and our own script averages over energy, so counts and shares are approximate.", "A shell's centre is the mean energy of the middle 80% of its filled states, over all its element's atoms, and its marks are the means around their 10% and 90% points. Its count includes its share of the bonds, so a formally empty shell has one too.", "Energies are from the Fermi level, and states are counted down to −12 eV, or −17 for La 5d. A shell may have gaps between its marks, so its centre is a mean and needn't be a level. Weight in a distant band can pull a mark far out, and the centre too.", "Densities of states are of both spins, and are converged to about 5%, except beside narrow peaks and in dips. Those at the Fermi level are averaged over about 0.1 eV, so beside a steep edge they take in its tail.", "The rest of the states lies in shells that aren't named, such as most elements' outer s, or in no orbital, as between the atoms. Most metals' empty p shells aren't projected on, so their neighbours' counts and shares take in part of that weight.", "The d shell of La is wide enough to take in part of the neighbours' states, so its weight in the filled states and at the Fermi level can be too high.", "The f shell of La is empty in the free atom, so its count is mixed in from other states, and its weight in the filled states and at the Fermi level depends much on the projection."], "caution": "The crystal's structure or ground state is in some doubt; see the notes after the results.", "structure": {"cell": {"a": 4.004, "b": 12.7, "c": 9.952}, "sites": [["La", "4c", 0, 0.0904, 0.25], ["La", "8f", 0, 0.3542, 0.0776], ["Ru", "4c", 0, 0.7369, 0.25]], "relaxed_in": "r²SCAN", "starting_structure": "a calculated one from the Alexandria database"}, "values": {"filled_shells": {"La 5d": {"electrons_per_atom": 2.2, "centre_eV": -1.53, "lower_mark_eV": -2.6, "upper_mark_eV": -0.2}, "La 4f": {"electrons_per_atom": 0.2, "centre_eV": -1.5, "lower_mark_eV": -2.5, "upper_mark_eV": -0.2}, "Ru 4d": {"electrons_per_atom": 7.4, "centre_eV": -2.12, "lower_mark_eV": -2.7, "upper_mark_eV": -1.3}}, "states_at_the_fermi_level_per_eV_per_atom": 1.18, "mean_states_per_eV_per_atom_in_ranges_from_the_fermi_level": {"−1.5 to 0 eV": 0.83, "−0.3 to 0 eV": 0.99, "0 to 0.3 eV": 1.29, "0 to 1.5 eV": 1.51}, "shares_at_the_fermi_level_percent": {"La 5d": 69, "Ru 4d": 11, "La 4f": 8, "the rest": 12}, "states_at_the_fermi_level_per_eV_per_atom_of_its_element": {"La 5d": 1.09, "La 4f": 0.12, "Ru 4d": 0.52}}, "ground_state": {"method": "r²SCAN", "program": "our DFT code", "energy_above_hull_meV_per_atom": 65, "magnetic_order": "none"}, "notes_on_the_results": {"notes": ["Within 1.5 eV of the Fermi level the density of states, per eV and atom and averaged over about 0.1 eV, is highest (2.03) at +1.25 eV. Within 1.5 eV of the Fermi level it is lowest (0.48) at −1.35 eV.", "The remaining notes are on the crystal's structure and ground state.", "Another structure of this formula, one from the Materials Project in space group Pnma, lies 39 meV per atom below the crystal."]}, "run_times": {"this_property": ["Our DFT code, r²SCAN single point with density of states (8 atoms, 324 k-points, 2,023-point k-mesh for the density of states): 78 s on 16 vCPUs (Intel Xeon)."]}}